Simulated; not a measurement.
{"formula": "RbRh4O8", "space_group": "C2/m", "property": "relaxed structure and formation energy", "method": {"name": "r²SCAN", "program": "dft", "known_error": "On oxides and halides in our tests, it missed measured formation enthalpies by 0.07 eV per atom and volumes by 1% on average. Its competing phases and elements may have used any of our builds. Put on one zero, their energies agreed within 0.13 meV per atom in nine of ten, but about one magnetic run in fifty ended in another state."}, "notes": ["A learned potential took the relaxation's first steps, and DFT finished it. No distortion of lower symmetry was looked for, except any that an order of spins or orbitals brings, so the crystal may be unstable against one.", "The hull is built from a list of measured and predicted phases of these elements, in the same method. Most of those were relaxed by a learned potential and then loosely by DFT, which in a few left the potential's cell as it was.", "In our tests the cohesive energies of 22 transition metals missed by 0.4 eV per atom on average, and a compound carries its elements' errors in proportion.", "A label such as Rh1 counts that element's sites, in the structure's order.", "The formation energy is relative to bcc Rb, fcc Rh and O₂ molecules.", "Without a U, r²SCAN can turn an insulating oxide or halide with moments into a metal.", "The calculation leaves out spin–orbit coupling, which is strong on Rh, and can change or remove the moments, and with them the order and any gap.", "r²SCAN can give a metal moments that are too large, or that the real one lacks, and can choose the wrong order."], "caution": "Some of these results are doubtful; see the notes after them.", "structure": {"cell": {"a": 14.06, "b": 3.108, "c": 9.902, "beta": 133.97}, "sites": [["Rb", "2a", 0, 0, 0], ["Rh", "4i", 0.1476, 0, 0.4809], ["Rh", "4i", 0.3354, 0, 0.1843], ["O", "4i", 0.0445, 0, 0.7112], ["O", "4i", 0.2952, 0, 0.945], ["O", "4i", 0.345, 0, 0.6452], ["O", "4i", 0.3474, 0, 0.3914]], "relaxed_in": "r²SCAN", "before_relaxation": {"source": "a guess, made by putting other elements into another crystal's structure, and relaxing or resizing it with learned potentials", "space_group": "C2/m", "cell": {"a": 13.976, "b": 3.096, "c": 9.807, "beta": 132.82}, "sites": [["Rb", "2a", 0, 0, 0], ["Rh", "4i", 0.1445, 0, 0.4775], ["Rh", "4i", 0.3367, 0, 0.1844], ["O", "4i", 0.0449, 0, 0.7238], ["O", "4i", 0.2925, 0, 0.9419], ["O", "4i", 0.3404, 0, 0.6417], ["O", "4i", 0.3561, 0, 0.3988]]}}, "values": {"formation_energy_eV_per_atom": -1.116, "energy_above_hull_meV_per_atom": 0, "cohesive_energy_eV_per_atom": 4.6, "band_gap_eV": 0.0, "states_at_fermi_level_per_eV_per_atom": 0.27, "unenhanced_sommerfeld_coefficient_mJ_per_K2_per_mol_of_atoms": 0.64, "density_g_per_cm3": 6.67, "volume_Å3_per_atom": 11.98, "magnetic_order": "antiferromagnetic", "kind_of_order_is_decided_in_this_method": false, "net_moment_μB_per_formula_unit": 0.0, "dimensions_of_bonding": 3, "is_polar": false, "nearest_neighbours_Å": {"Rh–O": 1.94, "Rb–O": 2.97}, "neighbours": {"Rb": "10 O (4 at 2.97, 4 at 2.98 and 2 at 3.33 Å) and 2 Rb at 3.11 Å [2 more O at 3.55 Å]", "Rh1 and Rh2": "6 O at 1.94 to 2.04 Å [RhO₆ octahedron, angles 78 to 104°]", "O1": "3 Rh (1 at 1.94 and 2 at 1.98 Å) and 1 Rb at 3.33 Å", "O2 and O3": "3 Rh at 2.02 to 2.04 Å and 2 Rb at 2.97 to 2.98 Å", "O4": "3 Rh (1 at 1.94 and 2 at 1.97 Å)"}, "shortest_distances_of_other_pairs_Å": {"Rh–Rh": 3.06, "Rb–Rh": 3.64}, "lowest_mixture_of_other_formulas": [{"formula": "Rb3Rh16O32", "space_group": "P-1", "share_of_atoms": 0.785, "formation_energy_eV_per_atom": -1.08, "structure_is_by_analogy": true}, {"formula": "RbRh2O4", "space_group": "Pmmn", "share_of_atoms": 0.215, "formation_energy_eV_per_atom": -1.182, "structure_is_by_analogy": true}], "energy_above_that_mixture_meV_per_atom": -14}, "notes_on_the_results": {"notes": ["The states at the Fermi level are averaged over about 0.1 eV. Its bands overlap so little that this average may be what gives it most of them, so they and the Sommerfeld coefficient are only rough.", "Through its 6 O, each Rh shares edges with 4 Rh, and corners with 4 Rh (Rh–O–Rh 128°). That count leaves out Rb.", "Learned potentials relaxed some other structures of this formula and put them higher, and DFT didn't calculate them, so one may still be lower.", "The magnetic order is undecided, since the lowest states are too close to rank with confidence.", "It has no gap, as the valence and conduction bands overlap, by at least 0.11 eV."]}, "run_times": {"relaxation_and_ground_state": ["The learned potential PET-MAD, first guess at the structure, which DFT may not use (13 atoms): 10 s on 4 vCPUs (AMD EPYC).", "r²SCAN single point, 2 runs (13 atoms): 10 s (192 k-points, light settings) and 26 s (81 k-points, spin-polarised) on 4 vCPUs (Intel Xeon).", "r²SCAN single point, 9 runs (spin-polarised, light settings): from 8 s (13 atoms, 192 k-points) to 70 s (26 atoms, 96 k-points) on 16 vCPUs (Intel Xeon), summing to 4.3 min.", "r²SCAN relaxation, 8 runs: from 27 s (13 atoms, 240 k-points, spin-polarised, 4 steps) to 75 s (26 atoms, 324 k-points, spin-polarised, 2 steps) on 16 vCPUs (Intel Xeon), summing to 5.5 min.", "r²SCAN single point with band energies, 3 runs (26 atoms, 324 k-points, spin-polarised): from 64 s (bands at 10 k-points) to 2.5 min (bands at 231 k-points) on 16 vCPUs (Intel Xeon), summing to 4.7 min.", "Together these used 3.9 vCPU-hours."]}}